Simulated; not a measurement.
{"formula": "AgCrSe2", "space_group": "P6_3/mmc", "property": "magnetic ground state among collinear orders", "method": {"name": "r²SCAN", "program": "dft", "known_error": "On insulators without a U in our tests, it told rightly whether a magnet has a net moment or is an antiferromagnet in 124 of 135, missed measured ordered moments by 0.4 μB on average, and gave an order to 9 of 22 that really have none. Its competing phases and elements may have used any of our builds. Put on one zero, their energies agreed within 0.13 meV per atom in nine of ten, but about one magnetic run in fifty ended in another state."}, "notes": ["The moments are spins alone, and a site's is that within a sphere whose radius is about 0.4 of its atom's shortest bond.", "The crystal lies 11 meV per atom above another structure of this formula, a measured one (COD 9012117) in space group R3m."], "caution": "Some of these results are doubtful; see the notes after them.", "values": {"magnetic_order": "antiferromagnetic", "kind_of_order_is_decided_in_this_method": true, "net_moment_μB_per_formula_unit": 0.0, "site_moments_μB": {"Cr": [2.9, -2.9], "Se": [0.09, -0.09]}, "list_of_orders": [{"order": "the ground state's order (spins opposed in none of the Cr–Cr pairs at 3.71 Å, none at 6.43 Å and all at 7.64 Å)", "energy_meV_per_magnetic_atom": -3.5}, {"order": "spins opposed in none of the Cr–Cr pairs at 3.71 Å, none at 6.43 Å and half at 7.64 Å", "energy_meV_per_magnetic_atom": -1.9}, {"order": "parallel spins", "energy_meV_per_magnetic_atom": 0}, {"order": "spins opposed in 1/3 of the Cr–Cr pairs at 3.71 Å, 2/3 at 6.43 Å and none at 7.64 Å", "energy_meV_per_magnetic_atom": 14.4}]}, "measured": ["Measured on AgCrSe2 (hexagonal delafossite-type, polar R3m): saturation moment per atom 0.7 μB (single crystal, in a saturating field, pulsed-field magnetization)."], "structure": {"cell": {"a": 3.714, "c": 15.273}, "sites": [["Ag", "2c", "1/3", "2/3", 0.25], ["Cr", "2a", 0, 0, 0], ["Se", "4f", "1/3", "2/3", 0.0879]], "relaxed_in": "r²SCAN", "starting_structure": "a calculated one from the Alexandria database"}, "ground_state": {"method": "r²SCAN", "program": "dft", "energy_above_hull_meV_per_atom": 11}, "notes_on_the_results": {"notes": ["By their coarse meshes of k-points, the list's energies can be several meV off.", "Spins are parallel out to 7.43 Å, and opposed in all of the Cr–Cr pairs at 7.64 Å and in all at 8.49 Å. The spins form alternating (001) layers, 7.6 Å apart.", "This is the lowest state found from nine collinear starts. The list's distances and energies, per Cr, are from rougher runs with fewer k-points, on the structure relaxed from parallel spins. With the full k-points, and relaxed only where that promised a gain, this state lies 3.3 meV per Cr below parallel spins. Relaxing this order promised next to no gain, so its structure is the one to which the parallel start relaxed. The list leaves out further states, from +28 up.", "Without a U, the gap in r²SCAN of a compound with moments on an open d shell can be several times too narrow."]}}